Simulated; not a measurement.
{"formula": "EuZn2P2", "space_group": "P-3m1", "property": "relaxed structure and ground state", "method": {"name": "RPBE", "program": "dft", "in_general": "The crystal is relaxed with density functional theory in a plane-wave PAW code, using RPBE, a GGA functional, with spin. DFT starts from a learned potential's guess (PET-MAD or PET-OMat) where that lies near the starting structure, and from the starting structure too where the guess goes far. A few collinear magnetic orders are tried wherever a moment survives, and the relaxation keeps the starting symmetry unless such an order lowers it. All this is at 0 K, for perfectly ordered crystals, without zero-point energy, spin–orbit coupling, a Hubbard U or long-range dispersion forces."}, "notes": ["Eu's 4f electrons are in the valence. Functionals often place such levels poorly, and we haven't tested RPBE on them."], "caution": "Some of these results are doubtful; see the notes after them.", "values": {"volume_Å3_per_atom": 20.62, "density_g_per_cm3": 5.55, "formation_energy_eV_per_atom": -0.717, "band_gap_eV": 0.0, "magnetic_order": "ferromagnetic", "net_spin_moment_μB_per_formula_unit": 7.0, "largest_atomic_spin_moment_μB": 6.76}, "structure": {"cell": {"a": 4.134, "c": 6.967}, "sites": [["Eu", "1a", 0, 0, 0], ["Zn", "2d", "1/3", "2/3", 0.366], ["P", "2d", "1/3", "2/3", 0.7323]], "relaxed_in": "RPBE", "starting_structure": "a calculated one from the Materials Project", "before_relaxation": {"space_group": "P-3m1", "cell": {"a": 4.064, "c": 6.911}, "sites": [["Eu", "1a", 0, 0, 0], ["Zn", "2d", "1/3", "2/3", 0.3659], ["P", "2d", "1/3", "2/3", 0.7298]]}}, "notes_on_the_results": {"notes": ["Relaxed EuZn₂P₂: space group P-3m1, 5 atoms in the primitive cell, 20.62 Å³ per atom, 5.55 g/cm³", "Neighbours: Eu has 6 P at 3.03 Å and 6 Zn at 3.49 Å [EuP₆ octahedron, angles 86 to 94°]. Zn has 4 P (3 at 2.48 and 1 at 2.55 Å), 3 Zn at 3.03 Å and 3 Eu at 3.49 Å [ZnP₄ tetrahedron, angles 106 to 113°]. P has 4 Zn (3 at 2.48 and 1 at 2.55 Å) and 3 Eu at 3.03 Å.", "Formation energy: −0.717 eV per atom, from hcp Eu (space group P6_3/mmc, ferromagnetic in RPBE; RPBE puts this form 24 meV per atom lower than bcc Eu), hcp Zn (space group P6_3/mmc) and black P (space group Cmce; measured enthalpies usually start from red P or else from white P, which lies higher).", "Magnetism: undecided, since the lowest states are too close to rank with confidence. One has opposed spins and no net moment, and the results here are for another, which is ferromagnetic, with a net moment of 7.00 μB per formula unit (μ₀M = 0.791 T). The moments within atomic spheres, whose radii are about 0.4 of each atom's shortest bond and so grow with it, are Eu 6.76 μB.", "This is the lowest state found from seven collinear starts. On the structure relaxed from parallel spins, rougher runs with fewer k-points give the states these energies in meV per Eu, by the share of Eu–Eu pairs that are opposed: parallel, 0; none at 4.13 Å, all at 6.97 Å and none at 7.16 Å, +4.4; 1/3 at 4.13 Å, none at 6.97 Å and 2/3 at 7.16 Å, +16.6; 2/3 at 4.13 Å, none at 6.97 Å and 2/3 at 7.16 Å, +24. With the full k-points, and relaxed only where that promised a gain, the best other state lies 3.6 meV per Eu higher. The list leaves out further states, from +24 up.", "Band gap (RPBE): none, as the valence and conduction bands overlap, by at least 0.33 eV. The density of states at the Fermi level, averaged over about 0.1 eV, is 0.18 per eV per atom. Its spin polarisation is 97%, in favour of the majority spin. It is on the verge of being a half-metal, and isn't counted as one: the minority spin has a gap of 0.93 eV, with the Fermi level within 0.05 eV of its upper edge."]}, "run_times": {"this_calculation": ["RPBE single point, 9 runs (spin-polarised): from 4 s (5 atoms, 144 k-points) to 13 s (10 atoms, 588 k-points) on 4 vCPUs, summing to 71 s.", "RPBE single point, 5 runs (spin-polarised, light settings): from 7 s (10 atoms, 288 k-points) to 18 s (20 atoms, 144 k-points) on 16 vCPUs (AMD EPYC), summing to 62 s.", "RPBE relaxation (5 atoms, 450 k-points, spin-polarised, 6 steps): 11 s on 4 vCPUs (AMD EPYC).", "RPBE single point with band energies, 2 runs (5 atoms, 1,176 k-points, spin-polarised): 9 s (bands at 258 k-points) and 13 s (bands at 824 k-points) on 16 vCPUs (AMD EPYC).", "RPBE single point with band energies (5 atoms, 1,176 k-points, bands at 9 k-points, spin-polarised): 12 s on 4 vCPUs (AMD EPYC).", "Together these used 29 vCPU-minutes."]}}